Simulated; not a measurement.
{"material": "amorphous W₇₀Mo₃₀", "family": "amorphous metals", "design": {"base": "W", "second": "Mo", "second_percent": 30, "third": null, "third_percent": 0, "fourth": null, "fourth_percent": 0}, "nominal_atomic_percent": {"Mo": 30.0, "W": 70.0}, "method": "The learned potential PET-MAD-S 1.6 cooled 6 melts of about 100 atoms (starting temperature 2900 to 3200 K) at 24 to 67 K/ps, with its pressure corrected to DFT's, to 45% of their starting temperature, and then to 300 K in a few ps. r²SCAN then relaxed each glass's atoms and volume at 0 K. So fast a quench leaves more disorder than a real glass has, and the composition may really crystallise or unmix. VASP then calculated the cells in r²SCAN at one k-point, without spin. A cell counts as relaxed if no force is over 0.15 eV/Å. For the moduli, our DFT code relaxed the atoms of each cell further, to a tolerance of 0.01 eV/Å, in r²SCAN at one k-point, at VASP's volume and with spin treated as in VASP. In the cells that gave moduli, atoms moved by up to 0.49 Å, so some of the moduli are of a slightly different structure from the other values'. Our DFT code then relaxed the atoms again under each of six strains, at ±1%. A cell gives no moduli if an atom then moves by over 0.15 Å. The cells that stay elastic may be stiffer than the others. A standard error from two or three cells can be far too small. One k-point is coarse for a metal, so a finer mesh could move the moduli either way. The moduli are Voigt's averages, an upper bound. Neighbours are counted within the mean of their solid-angle shells, and their means are over the atoms. The mean bond length averages each kind of bond's median. The formation energy is from the elements' crystals and molecules, whose runs had their own cutoff and k-meshes, with no correction.", "check_against_measurements": {"summary": "Against measurements on amorphous metals, this method's mean error, and its root-mean-square error in a change, were: density 3% high and 9% (31 cases); Young's modulus 9% low and 17% (58 cases, and 2 with no value). Over amorphous materials of all sorts, they were 1% high and 2% for 50 bond lengths, and 1% high and 13% for 53 coordination numbers. No formation energy or thermal conductivity was compared. Magnetisations were compared almost only for alloys rich in Fe, Co and Ni. The spins start parallel, so a dilute alloy can keep a moment here and really be no ferromagnet, as Co₄₅Y₅₅ did, with 0.12 T. Moduli for which DFT relaxed the atoms under strain, as here, weren't compared with measurements. In those that were, a learned potential proposed how the atoms shift, which relaxes them less fully, and so gives stiffer values. So this record's method is probably further below measured moduli, on average, than that comparison shows.", "properties": {"density": {"bar": "missed, with an error in a change of 9%, against a bar of 5.5% and 80% for predicting no change", "least_change_taken_as_resolved": "10%"}, "Young's modulus": {"bar": "unchecked", "least_change_taken_as_resolved": "22%"}}}, "density_g_per_cm3": {"mean": 15.977, "standard_error": 0.01, "cells": 4}, "youngs_modulus_gpa": {"mean": 190.534, "standard_error": 2.476, "cells": 3}, "mean_coordination": {"mean": 12.965, "standard_error": 0.03, "cells": 4}, "mean_bond_length_angstrom": {"mean": 2.885, "standard_error": 0.004, "cells": 4}, "formation_energy_ev_per_atom": {"mean": 0.382, "standard_error": 0.005, "cells": 4}, "reuss_lower_bound_on_youngs_modulus_gpa": 181.637, "neighbours": {"Mo": {"Mo": {"number": 3.85, "median_distance_angstrom": 2.917}, "W": {"number": 9.2, "median_distance_angstrom": 2.896}}, "W": {"Mo": {"number": 3.943, "median_distance_angstrom": 2.896}, "W": {"number": 8.986, "median_distance_angstrom": 2.87}}}, "notes_on_the_results": {"remarks": ["1 of the 6 melts showed Bragg peaks at first, and ended amorphous only when cooled again, faster.", "2 of the 6 melts ended with crystallites or stacked layers, and are left out.", "Cell 3 gave no elastic constants. An atom moved by over 0.15 Å under a strain of 1%, which doesn't count as elastic."]}, "run_times": ["tight r²SCAN relaxation in our DFT code, 4 runs (100 atoms): 30 to 120 s each on 16 vCPUs (AMD EPYC).", "r²SCAN relaxations in our DFT code at a strain of each sign, 22 runs (100 atoms): 61 to 197 s each on 16 vCPUs (AMD EPYC)."]}